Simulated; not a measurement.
{"formula": "TeO2", "space_group": "P2_12_12_1", "property": "point defect", "of": {"defect": "Nb on Te's site"}, "method": {"name": "HSE06 supercell at one k-point, with the atoms held where r²SCAN left them after a search in PBEsol, and corrected for its size", "program": "VASP 6.6.1, with our DFT code for the band gap and the permittivities, and pydefect 0.10.1 for the correction", "known_error": "Twenty donors' levels were 0.13 eV from measured ones on average, but the eight deeper than 0.1 eV were 0.3 off and the worst 1.2."}, "notes": ["Charges from +1 to −3 were calculated, in a supercell of 48 atoms whose images lie 9.8 Å apart. There, at one mean-value k-point, away from Γ, VASP relaxed 18 defect structures with PBEsol, and then, with r²SCAN, the best at each charge that the defect held. A relaxation stops, often at its first step in the second functional, once it is predicted to gain under 4 meV more in the first or 8 meV in the second, and that gain is counted. One that runs out of steps may have up to 50 meV left. The size correction (after Kumagai and Oba) uses a static permittivity of 11 to 22 by axis.", "Only the nearest neighbours are listed, so longer bonds may be left out.", "The remaining notes are on the crystal's structure and ground state.", "The gap in r²SCAN is typically 20 to 30% too narrow, by our tests.", "With spin–orbit coupling a gap in r²SCAN is usually too narrow, so it needn't be nearer the real one than the gap without."], "caution": "Some of these results are doubtful; see the notes after them.", "structure": {"cell": {"a": 4.433, "b": 4.882, "c": 8.785}, "sites": [["Te", "4a", 0.1184, 0.0321, 0.3975], ["O", "4a", 0.1712, 0.2464, 0.2246], ["O", "4a", 0.2252, 0.3572, 0.5397]], "relaxed_in": "r²SCAN", "starting_structure": "a measured one from the Crystallography Open Database"}, "values": {"host_band_gap_eV": 4.25, "stable_charges": null, "transition_levels": [{"charges": "+1/-1", "above_valence_band_eV": 2.57, "below_conduction_band_eV": 1.67}, {"charges": "-1/-3", "above_valence_band_eV": null, "below_conduction_band_eV": null}]}, "ground_state": {"method": "r²SCAN", "program": "our DFT code", "energy_above_hull_meV_per_atom": 0, "magnetic_order": "none"}, "notes_on_the_results": {"notes": ["VASP then ran HSE06 on five of the defect's structures and on the perfect cell, with the atoms held. Those are the states that were stable in r²SCAN or might become so, and the hybrid hasn't tested any other charge. The valence-band top is the perfect cell's highest level, moved by r²SCAN's step from its k-point to the true top, and the gap of 4.2 eV is HSE06's by our DFT code. These values leave out spin–orbit coupling, which narrows the ground state's gap by 0.13 eV.", "The study in r²SCAN has these doubts. At a charge of −3, but for the move of the conduction-band bottom to HSE06's, electrons are bound hardly more deeply than in the perfect crystal, if at all, and may lie on the host. So that charge isn't counted. Whether a charge more negative than −1 is stable isn't known, since that turns on an energy that this method can't give. The hybrid ran only on its structures, so a level beside a charge of −3 isn't settled here either.", "As the Fermi level rises through the gap, the defect's charge seems to go from +1 to −1, then −3. (+1/−1) lies 2.57 eV above the valence-band top and 1.67 eV below the conduction-band bottom. It takes more than one electron at once (negative U), and there the charge 0 lies 0.30 eV higher. (−1/−3) isn't settled, and came out 3.51 eV above the valence-band top and 0.74 eV below the conduction-band bottom. It takes more than one electron at once (negative U), and there the charge −2 lies 0.34 eV higher.", "Counting from the valence-band top, the study from r²SCAN's energies, in the same gap, has (+1/−1) at 2.49 eV; (−1/−3) at 3.38 eV. Not all of that study's levels are settled.", "At a charge of +1, it has 4 O at 1.80 to 2.03 Å, where Te had 4 O at 1.86 to 2.18 Å, and lies 0.3 Å off the site, and one O atom has moved 0.9 Å off its site. At a charge of −1, it has 5 O at 1.82 to 2.07 Å, where Te had 4 O at 1.86 to 2.18 Å, and lies 0.3 Å off the site, and one O atom has moved 2.4 Å off its site. At a charge of −3, it has 5 O at 1.84 to 2.13 Å, where Te had 4 O at 1.86 to 2.18 Å, and one O atom has moved 2.7 Å off its site.", "At a charge of 0, HSE06 leaves a force of 0.9 eV/Å, net of any in the perfect cell, on an atom of a localised state that misses being stable by 0.30 eV, so that state might gain up to some tenths of an eV by relaxing.", "At a charge of +1 and −3 at least one starting structure didn't settle, or rearranged the whole cell, and is left out. Where Nb has a partly filled d or f shell, its levels are less sure, since its structures and spins are r²SCAN's, and a hybrid too can misplace such a shell.", "HSE06 often makes so wide a gap too narrow, by a few tenths of an eV or, in the widest, by over 2 eV, so levels may lie further from one edge or both than is given, and one just inside the true gap may be missed."]}, "run_times": {"this_property": ["Our DFT code, r²SCAN single point (12 atoms, 48 k-points): 8 s on 4 vCPUs (AMD EPYC).", "Our DFT code, HSE06 single point with band energies (12 atoms, 32 k-points, bands at 4 k-points): 43 s on 16 vCPUs (AMD EPYC).", "Our DFT code, r²SCAN single point with band energies (12 atoms, 108 k-points, bands at 4 k-points): 9 s on 4 vCPUs (AMD EPYC).", "Our DFT code, r²SCAN DFPT Γ-point phonons, permittivity and Born charges with their ground state (12 atoms, 48 k-points, further k-points of its own for the field's response): 21 s on 16 vCPUs (AMD EPYC).", "pydefect, finite-size charge corrections, 23 runs: 2 to 3 s each on 4 vCPUs, summing to 52 s.", "Its runs, timed or not, include those on the perfect crystal, and the semilocal search for the defect's structures."]}}